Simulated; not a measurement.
{"material": "amorphous Ti₀.₇Al₀.₃O₁.₈₅ on SiGe₃", "family": "amorphous insulators on silicon, germanium and other cubic channels", "design": {"channel": "SiGe3", "host": "Ti", "guest": "Al", "share": 0.3, "nitrogen": 0}, "what": "one cell of amorphous Ti₀.₇Al₀.₃O₁.₈₅", "formula": "Al12Ti28O74", "method": "Quenched from the melt with the learned potential PET-MAD, which also gave the vibrations, and relaxed with its cell in r²SCAN (our DFT code). The gap with vibrations is from one snapshot, so its difference from the gap at rest is noisy. A gap is at Γ. It passes over one filled level for every 20 anions, and up to as many empty ones that are spread over fewer than ten atoms. The number of empty levels that are passed over is 0 in r²SCAN, 0 in HSE06, and in dielectric-dependent PBE0 0 at rest and 2 in the snapshot. So those four gaps may not all end on the same level. With no empty level passed over in each, and the same filled ones, the gaps would be 3.46, 4.68, 5.41 and 4.87 eV. Our DFT code is version 0.2.0, and VASP is version 6.6.1, in our patched build r10. PET-MAD gives forces in two ways, as the gradient of its energy and by a quicker direct prediction, which needn't agree with it. This cell was quenched with the gradient, and the glasses in the method's own check against measurements with the direct forces. The optical permittivity is from r²SCAN in VASP.", "check_against_measurements": {"summary": "This method failed its check, against internal photoemission from one group on 12 channels and photoemission from seven groups on silicon. Between channels, a change in the insulator's conduction edge over the channel's valence edge was 0.68 eV off (root mean square), where 0.5 was allowed and predicting no change gives 0.70. A change of insulator was 0.69 eV off for electrons, against 0.64, and 0.87 for holes, against 0.92. Without silica, both were about twice as far off as predicting no change. Against internal photoemission, the conduction edges of insulators other than silica lay 0.5 eV too low on silicon, on average, and 0.5 eV too high on germanium. Barriers for holes were 0.7 eV too high on average, and Al₂O₃'s and HfO₂'s on silicon 0.9 to 2.3 eV too high. Nine of the alloy channels weren't compared, SiGe among them. The channel's gap, which the barrier for electrons subtracts, is unchecked, as are the density, the permittivity and the bonds.", "properties": {}}, "caveats": ["By our own rule, a cell is partly crystallised if its cations' strongest Bragg peak is over half a perfect crystal's. Glassy ones have 0.15 to 0.4 of it, and some lie between.", "The hybrid's gaps of these glasses can miss those of real films by about 2 eV either way. Silica's is 9.9 eV against a measured 8.9 (Afanas'ev and Stesmans, 2000)."], "quench_ps": 13.8, "partly_crystallised": false, "density_g_cm3": 3.286, "optical_permittivity_zz": 4.064, "gap_ev": {"r2scan": 3.462, "hse06": 4.68, "dielectric_dependent_pbe0": 5.41, "dielectric_dependent_pbe0_with_vibrations": 5.189}, "cations": {"Al": {"anions_around": 4.5, "median_bond_angstrom": 1.808}, "Ti": {"anions_around": 5.393, "median_bond_angstrom": 1.935}}, "largest_force_left_ev_angstrom": 0.022, "structure_from_learned_potential": {"lattice_angstrom": [[11.31, 0.0, 0.0], [0.0, 11.31, 0.0], [0.0, 0.0, 11.31]], "sites_fractional": [["O", 0.5025, 0.0354, 0.4198], ["Al", 0.6608, 0.0704, 0.1617], ["O", 0.5993, 0.6069, 0.1365], ["O", 0.8481, 0.1315, 0.6267], ["Ti", 0.9626, 0.7027, 0.2432], ["O", 0.6889, 0.4617, 0.5723], ["Ti", 0.4381, 0.8112, 0.8726], ["O", 0.2701, 0.4348, 0.3701], ["Ti", 0.6979, 0.6213, 0.5161], ["O", 0.7937, 0.4999, 0.015], ["O", 0.153, 0.7576, 0.5191], ["Ti", 0.3142, 0.2983, 0.4698], ["O", 0.2221, 0.2823, 0.1623], ["Ti", 0.049, 0.2186, 0.8609], ["O", 0.4746, 0.7158, 0.0], ["O", 0.691, 0.0782, 0.8328], ["Ti", 0.1495, 0.6494, 0.6363], ["Ti", 0.3157, 0.4194, 0.2078], ["O", 0.2591, 0.0389, 0.1426], ["Ti", 0.1112, 0.8907, 0.4305], ["O", 0.4654, 0.1994, 0.8479], ["O", 0.9844, 0.9668, 0.5132], ["O", 0.476, 0.6675, 0.7769], ["O", 0.6656, 0.9441, 0.2456], ["O", 0.9338, 0.3061, 0.1297], ["Ti", 0.8017, 0.3444, 0.0337], ["O", 0.7194, 0.3882, 0.1942], ["O", 0.3902, 0.9591, 0.9217], ["Ti", 0.404, 0.5095, 0.7777], ["O", 0.7962, 0.1236, 0.1195], ["O", 0.9938, 0.5944, 0.9516], ["Ti", 0.385, 0.0058, 0.5422], ["O", 0.8344, 0.6967, 0.1358], ["O", 0.9412, 0.8066, 0.3662], ["O", 0.8509, 0.6756, 0.5396], ["O", 0.0546, 0.1455, 0.2432], ["O", 0.8957, 0.7882, 0.904], ["Al", 0.0941, 0.3952, 0.6307], ["Ti", 0.3376, 0.2067, 0.7298], ["O", 0.6845, 0.7159, 0.6807], ["O", 0.9939, 0.3327, 0.5253], ["Ti", 0.5949, 0.3429, 0.584], ["Ti", 0.2038, 0.6558, 0.1289], ["O", 0.0859, 0.3494, 0.966], ["Al", 0.1227, 0.5091, 0.3749], ["Al", 0.9051, 0.1709, 0.2101], ["Ti", 0.0569, 0.7603, 0.9152], ["O", 0.4649, 0.3733, 0.7067], ["O", 0.1014, 0.5059, 0.7472], ["O", 0.0353, 0.289, 0.7327], ["O", 0.1529, 0.9049, 0.9569], ["Al", 0.5212, 0.1929, 0.3864], ["O", 0.112, 0.9664, 0.7158], ["O", 0.121, 0.635, 0.2826], ["Ti", 0.459, 0.707, 0.1758], ["Al", 0.1879, 0.8995, 0.1239], ["O", 0.4535, 0.3789, 0.1552], ["O", 0.8701, 0.1838, 0.3654], ["O", 0.9458, 0.0875, 0.8218], ["Al", 0.5901, 0.3145, 0.1517], ["Al", 0.5887, 0.6029, 0.9777], ["O", 0.6837, 0.5683, 0.3599], ["Ti", 0.8408, 0.8332, 0.4984], ["Ti", 0.2244, 0.1423, 0.2511], ["O", 0.6509, 0.211, 0.4922], ["O", 0.3664, 0.2025, 0.3314], ["O", 0.3536, 0.0411, 0.7105], ["O", 0.8495, 0.8798, 0.6813], ["O", 0.2021, 0.6514, 0.9592], ["O", 0.2935, 0.4557, 0.8675], ["O", 0.3524, 0.5864, 0.2022], ["O", 0.3108, 0.823, 0.7656], ["Ti", 0.4337, 0.7137, 0.6221], ["Al", 0.0833, 0.357, 0.1331], ["O", 0.5912, 0.1881, 0.243], ["O", 0.1051, 0.5251, 0.5285], ["O", 0.0722, 0.7661, 0.1103], ["O", 0.6906, 0.7784, 0.444], ["O", 0.4599, 0.8639, 0.5643], ["Ti", 0.1292, 0.5042, 0.9073], ["O", 0.176, 0.2071, 0.4249], ["Al", 0.7818, 0.126, 0.4835], ["Al", 0.5657, 0.3271, 0.8564], ["O", 0.9028, 0.5633, 0.289], ["Ti", 0.5369, 0.0461, 0.8944], ["O", 0.6719, 0.2928, 0.7409], ["Ti", 0.6015, 0.9025, 0.3788], ["O", 0.2423, 0.3258, 0.6227], ["O", 0.8636, 0.278, 0.8976], ["O", 0.5828, 0.882, 0.8315], ["O", 0.2099, 0.1589, 0.8297], ["Ti", 0.9567, 0.9994, 0.6765], ["O", 0.5219, 0.6267, 0.5367], ["O", 0.4969, 0.7911, 0.2996], ["Ti", 0.7336, 0.7996, 0.7928], ["O", 0.4833, 0.344, 0.4542], ["O", 0.3037, 0.7886, 0.1368], ["O", 0.3971, 0.1795, 0.5688], ["O", 0.1355, 0.9097, 0.2784], ["Ti", 0.7939, 0.1811, 0.7801], ["O", 0.179, 0.4856, 0.1129], ["O", 0.3071, 0.6011, 0.6523], ["Al", 0.8465, 0.6513, 0.9841], ["O", 0.2471, 0.9772, 0.4772], ["O", 0.5347, 0.4798, 0.8954], ["Ti", 0.0242, 0.2585, 0.3966], ["O", 0.0565, 0.3875, 0.2982], ["O", 0.7065, 0.6804, 0.9125], ["O", 0.0841, 0.7334, 0.7612], ["Ti", 0.2351, 0.9627, 0.8155], ["O", 0.7426, 0.9783, 0.4656], ["O", 0.5686, 0.0489, 0.0412], ["Ti", 0.7481, 0.551, 0.2208], ["O", 0.6375, 0.2959, 0.0004]]}, "structure_after_r2scan": {"lattice_angstrom": [[11.188, 0.043, -0.06], [0.043, 11.655, -0.163], [-0.06, -0.163, 11.04]], "sites_fractional": [["O", 0.5074, 0.0362, 0.4328], ["Al", 0.6565, 0.0621, 0.1563], ["O", 0.5998, 0.6022, 0.1405], ["O", 0.852, 0.1265, 0.6231], ["Ti", 0.9653, 0.7133, 0.2397], ["O", 0.6906, 0.4687, 0.571], ["Ti", 0.4489, 0.8108, 0.8788], ["O", 0.2854, 0.4188, 0.3668], ["Ti", 0.7005, 0.6264, 0.5245], ["O", 0.8047, 0.503, 0.0219], ["O", 0.162, 0.7556, 0.5178], ["Ti", 0.315, 0.297, 0.4664], ["O", 0.2255, 0.2812, 0.1515], ["Ti", 0.043, 0.2289, 0.8514], ["O", 0.4781, 0.7178, 0.0071], ["O", 0.6736, 0.0833, 0.8102], ["Ti", 0.1437, 0.645, 0.629], ["Ti", 0.3158, 0.4195, 0.2065], ["O", 0.2655, 0.0301, 0.1431], ["Ti", 0.1204, 0.8914, 0.4416], ["O", 0.4624, 0.2151, 0.8519], ["O", 0.9855, 0.9605, 0.5194], ["O", 0.4743, 0.6697, 0.7766], ["O", 0.6326, 0.9382, 0.2345], ["O", 0.9339, 0.287, 0.1209], ["Ti", 0.8056, 0.3519, 0.0317], ["O", 0.7257, 0.3902, 0.1996], ["O", 0.3912, 0.9509, 0.9338], ["Ti", 0.4043, 0.5133, 0.7715], ["O", 0.8014, 0.0843, 0.1177], ["O", 0.9958, 0.6002, 0.9499], ["Ti", 0.3915, 0.008, 0.5588], ["O", 0.8317, 0.6937, 0.1424], ["O", 0.9406, 0.8113, 0.3639], ["O", 0.8575, 0.6811, 0.5374], ["O", 0.0613, 0.139, 0.2297], ["O", 0.8944, 0.7858, 0.9083], ["Al", 0.0875, 0.3992, 0.6225], ["Ti", 0.3342, 0.2198, 0.733], ["O", 0.6939, 0.7105, 0.6887], ["O", 0.9855, 0.3406, 0.5097], ["Ti", 0.6042, 0.3458, 0.5825], ["Ti", 0.2044, 0.6489, 0.1349], ["O", 0.076, 0.359, 0.9576], ["Al", 0.0465, 0.5196, 0.3642], ["Al", 0.9094, 0.1523, 0.1966], ["Ti", 0.0609, 0.7578, 0.9157], ["O", 0.4668, 0.3797, 0.7011], ["O", 0.0973, 0.5086, 0.7423], ["O", 0.0229, 0.2952, 0.7205], ["O", 0.1583, 0.8952, 0.9609], ["Al", 0.5268, 0.1862, 0.388], ["O", 0.114, 0.9696, 0.7262], ["O", 0.1152, 0.632, 0.282], ["Ti", 0.4573, 0.7039, 0.186], ["Al", 0.1941, 0.894, 0.1302], ["O", 0.4585, 0.3749, 0.1639], ["O", 0.8768, 0.173, 0.3571], ["O", 0.9419, 0.0961, 0.8253], ["Al", 0.5963, 0.3119, 0.1579], ["Al", 0.5874, 0.605, 0.9794], ["O", 0.6831, 0.5744, 0.3629], ["Ti", 0.84, 0.8348, 0.5012], ["Ti", 0.2312, 0.1451, 0.2411], ["O", 0.6604, 0.2103, 0.4919], ["O", 0.3714, 0.1891, 0.3321], ["O", 0.3698, 0.0454, 0.7339], ["O", 0.8451, 0.8837, 0.6861], ["O", 0.204, 0.6513, 0.9603], ["O", 0.2943, 0.4578, 0.8625], ["O", 0.3522, 0.5829, 0.2022], ["O", 0.3157, 0.8235, 0.7635], ["Ti", 0.424, 0.7176, 0.6197], ["Al", 0.084, 0.3526, 0.1243], ["O", 0.602, 0.1855, 0.2433], ["O", 0.0896, 0.5274, 0.5184], ["O", 0.0728, 0.7679, 0.1145], ["O", 0.6877, 0.7823, 0.455], ["O", 0.4622, 0.8652, 0.5713], ["Ti", 0.1314, 0.5064, 0.9063], ["O", 0.175, 0.2062, 0.4179], ["Al", 0.7872, 0.1206, 0.4755], ["Al", 0.5655, 0.3346, 0.8579], ["O", 0.9087, 0.5677, 0.2999], ["Ti", 0.5226, 0.0545, 0.8802], ["O", 0.6719, 0.2983, 0.7397], ["Ti", 0.5965, 0.9026, 0.3828], ["O", 0.238, 0.3334, 0.6183], ["O", 0.8559, 0.2824, 0.8903], ["O", 0.5891, 0.8819, 0.8382], ["O", 0.204, 0.1787, 0.8236], ["Ti", 0.9578, 0.9981, 0.6839], ["O", 0.522, 0.6342, 0.5393], ["O", 0.4913, 0.7811, 0.3184], ["Ti", 0.7397, 0.7989, 0.8027], ["O", 0.4875, 0.3316, 0.4567], ["O", 0.3046, 0.7815, 0.1474], ["O", 0.3889, 0.1779, 0.5777], ["O", 0.1434, 0.9066, 0.287], ["Ti", 0.7872, 0.1797, 0.7735], ["O", 0.1756, 0.4846, 0.1061], ["O", 0.3029, 0.5998, 0.6498], ["Al", 0.8483, 0.6506, 0.9854], ["O", 0.249, 0.979, 0.4984], ["O", 0.5355, 0.4841, 0.8952], ["Ti", 0.0248, 0.2574, 0.3848], ["O", 0.0568, 0.3851, 0.287], ["O", 0.7065, 0.6783, 0.9183], ["O", 0.0834, 0.734, 0.7569], ["Ti", 0.2451, 0.9531, 0.8218], ["O", 0.7461, 0.9772, 0.452], ["O", 0.564, 0.0707, 0.0283], ["Ti", 0.7472, 0.5509, 0.223], ["O", 0.6425, 0.3031, 0.0015]]}, "run_times": ["r²SCAN and HSE06 on the channel's crystal in our DFT code (8 atoms): 227 s on 16 vCPUs (AMD EPYC).", "melt and quench of the insulator on the channel with PET-MAD, 10 runs (235 atoms): 754 to 1,261 s each on 16 vCPUs (Intel Xeon).", "r²SCAN relaxation of the stack in our DFT code, 10 runs (235 atoms): 223 to 607 s each on 16 vCPUs (Intel Xeon).", "melt, quench and vibrations of the glass with PET-MAD, on its energy's gradient, 6 runs (114 atoms): 4,438 to 4,756 s each on 4 vCPUs (AMD EPYC).", "r²SCAN relaxation of the glass in our DFT code, 6 runs (114 atoms): 216 to 550 s each on 16 vCPUs (AMD EPYC, Intel Xeon).", "levels of the glass in our DFT code, once with HSE06 and twice with dielectric-dependent PBE0, 6 runs (114 atoms): 362 to 529 s each on 16 vCPUs (AMD EPYC, Intel Xeon)."]}